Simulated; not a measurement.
{"formula": "FeRh5Zn2", "space_group": "I4/mmm", "property": "Bader charges", "method": {"name": "r²SCAN, with Bader's analysis of the density", "program": "our DFT code", "known_error": "In our tests on over 100 crystals, our DFT code's and VASP's mean charges of an element differed by 0.01 e in the median, and by about 0.3 e at most, in perchlorates, where our DFT code's match a calculation with all the electrons."}, "notes": ["Sites are numbered by element in the order of the structure's list, and are given only where an element's atoms differ by 0.05 e or more.", "A Bader charge is not an oxidation state: in a salt it's usually smaller, and in an alloy it also counts how the atoms share the space.", "Our own script averages the atoms' charges, and gives any maximum of the density on a bond between two like atoms of a non-metal or metalloid to those atoms.", "Electrons between the atoms, as in an electride, count as an atom's unless the density has a maximum there.", "The remaining notes are on the crystal's structure and ground state.", "r²SCAN puts the magnetic metals Cr, Fe and Co too low in energy beside many of their compounds, so one that has been made can seem unstable, most of all where that element is among its competing phases.", "r²SCAN can give a metal moments that are too large, or that the real one lacks, and can choose the wrong order."], "structure": {"cell": {"a": 3.892, "c": 14.198}, "sites": [["Fe", "2a", 0, 0, 0], ["Rh", "2b", 0, 0, 0.5], ["Rh", "8g", 0, 0.5, 0.1259], ["Zn", "4e", 0, 0, 0.2492]], "relaxed_in": "r²SCAN", "starting_structure": "a calculated one from the Alexandria database"}, "values": {"mean_charges_e": {"Fe": 0.8, "Rh": -0.32, "Zn": 0.4}, "charges_of_unlike_sites_e": {"Rh1": -0.15, "Rh2": -0.36}, "mean_basin_volumes_Å3": {"Fe": 9.9, "Rh": 15.2, "Zn": 10.8}}, "ground_state": {"method": "r²SCAN", "program": "our DFT code", "energy_above_hull_meV_per_atom": 74, "magnetic_order": "antiferromagnetic"}, "run_times": {"this_property": ["Our DFT code, r²SCAN single point with Bader charges (16 atoms, 400 k-points, spin-polarised): 30 s on 16 vCPUs (AMD EPYC)."]}}